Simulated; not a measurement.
{"formula": "PbSn3Te4", "space_group": "Cmmm", "property": "dielectric response", "method": {"name": "r²SCAN perturbation theory for the field, and r²SCAN+rVV10 finite displacements for the vibrations, at 0 K", "program": "dft", "known_error": "In our tests against measurements, in r²SCAN, electronic permittivities were typically 5% off (81 crystals)."}, "notes": ["The remaining notes are on the crystal's structure and ground state.", "Without spin–orbit coupling, the gap in r²SCAN+rVV10 of a compound of Pb, Bi or Po can be far wider than the real one, as it is in PbTe and Bi₂Te₃.", "With spin–orbit coupling a gap in r²SCAN+rVV10 is usually too narrow, so it needn't be nearer the real one than the gap without."], "caution": "Some of these results are doubtful; see the notes after them.", "values": {"static_permittivity": null, "electronic_permittivity": null, "ionic_permittivity": null, "refractive_index": null, "principal_refractive_indices": null, "birefringence": null, "reflectance_below_the_gap": null, "electronic_polarisability_Å3_per_formula_unit": null, "static_permittivity_tensor": null, "electronic_permittivity_tensor": null, "born_charges_e": null, "infrared_active_frequencies_cm-1": null, "permittivity_that_each_adds": null, "other_optical_frequencies_cm-1": null, "highest_polar_longitudinal_frequency_cm-1": null}, "structure": {"cell": {"a": 9.016, "b": 12.749, "c": 4.507}, "sites": [["Pb", "2a", 0, 0, 0], ["Sn", "2b", 0.5, 0, 0], ["Sn", "4f", 0.25, 0.25, 0.5], ["Te", "4h", 0.2554, 0, 0.5], ["Te", "4i", 0, 0.2526, 0]], "relaxed_in": "r²SCAN+rVV10", "starting_structure": "a calculated one from the Alexandria database"}, "ground_state": {"method": "r²SCAN+rVV10", "program": "dft", "energy_above_hull_meV_per_atom": 5, "magnetic_order": "none"}, "notes_on_the_results": {"notes": ["The numbers that follow are only as calculated, and are too unsure to count as results. In r²SCAN+rVV10 the least direct gap is only 0.10 eV, which is too small for us to rely on the response to a field.", "Electronic permittivity ε∞, with the ions held: 43.12 along a, 42.85 along b and 43.17 along c, with a mean of 43.04. Well below the gap and above the vibrations, the mean gives a refractive index of 6.561, and the birefringence is 0.024. The least direct gap is only 0.10 eV in r²SCAN, whose gaps are usually too narrow, and spin–orbit coupling is left out, so the electronic permittivity and the figures that follow from it may be far off.", "Born charges in e, as means over directions: Pb +6.79, Sn1 +6.73, Sn2 +7.53, Te1 −7.00, Te2 −7.28.", "The static permittivity is too unsure to count as a result. A vibration at Γ is imaginary, at 48i cm⁻¹, so in r²SCAN+rVV10 the crystal would distort, unless zero-point motion or heat holds it. The ions' response holds only at a minimum. Moving the atoms along the vibration at 48i cm⁻¹ would lower the space group to Amm2. From the electrons and the real vibrations alone, the static permittivity would be 73.8 along a, 52.3 along b and 75.3 along c, with a mean of 67.1.", "Optical vibrations at Γ, without the longitudinal shift, run from 48i to 119 cm⁻¹, and number 21. Other imaginary ones lie at 47i and 42i cm⁻¹. The lowest optical vibration's kinetic energy is 51% Sn and 46% Te, and the highest one's 91% Sn. With the field that a long polar wave brings, the highest frequency in any direction is 120 cm⁻¹, and that vibration's kinetic energy is 90% Sn.", "By site, the lowest vibration's kinetic energy is 49% Sn2, 32% Te2 and 14% Te1.", "Spin–orbit coupling closes the gap in r²SCAN+rVV10, so these values, which leave it out, may be far off."]}, "run_times": {"this_property": ["r²SCAN+rVV10 finite-difference Γ-point phonons with their ground state (8 atoms, 128 k-points): 56 s on 16 vCPUs (AMD EPYC).", "r²SCAN DFPT permittivity and Born charges with their ground state (8 atoms, 128 k-points, 686-point k-mesh for the density and further k-points of its own for the field's response): 5.0 min on 16 vCPUs (AMD EPYC).", "Together these used 94 vCPU-minutes."]}}